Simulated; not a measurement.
{"series": "Ions by the loss of F from HfHₙF, in the gas", "what_changes": "the number of H ligands, n", "about": "These values are gathered from the members' own records, and the series may have further members that aren't given here. A pair of members is compared in the methods that have both. The methods disagree on it if two put it in opposite orders, each by more than any stated margin, and it's otherwise too close to tell if one is within that margin. Signs are counted likewise. A percentage is null where the mean size is within the margin. Agreement between methods doesn't show that they're right.", "quantities": [{"quantity": "the threshold at 0 K of dissociative attachment, with the electron on what is lost, in eV", "methods_and_checks": ["A threshold is the least energy that an electron has to bring for the parts at rest, with no barrier or resonance calculated, and a negative one means that the step gives out energy. Single points in PySCF, in a triple-zeta basis with diffuse functions (quadruple zeta for CCSD(T)), on ωB97X-D3(BJ) structures, with a shared spin–orbit shift and, unless the value is vertical, zero-point energy. A member may never have been made. Each ion has the lowest form that any start reached. Other isomers weren't searched for, and may lie lower. Thresholds of attachment aren't checked against measurements."], "members": [{"member": "e⁻ + HfF → Hf + F⁻", "note": "One determinant may give only part of the spin–orbit lowering of the free Hf, so thresholds that produce it may be too high.", "ωB97M-V": 3.53, "PBE0-D3(BJ)": 3.53, "r²SCAN-D4": 3.61, "B2GP-PLYP-D3(BJ)": 3.52, "CCSD(T)": 3.59}, {"member": "e⁻ + HfHF → HfH + F⁻", "note": "In ωB97M-V, HfHF is a mixture of spins (⟨S²⟩ is 0.15, against 0.00 for a pure singlet), and no energy is corrected for that.", "ωB97M-V": 3.42, "PBE0-D3(BJ)": 3.53, "r²SCAN-D4": 3.62, "B2GP-PLYP-D3(BJ)": 3.41, "CCSD(T)": 3.43}, {"member": "e⁻ + HfH2F → HfH2 + F⁻", "note": "HfH2F keeps 1 imaginary mode, of up to 115i cm⁻¹, which pushing the atoms that way didn't remove. In ωB97M-V, HfH2 is a mixture of spins (⟨S²⟩ is 0.32, against 0.00 for a pure singlet), and no energy is corrected for that.", "ωB97M-V": 3.69, "PBE0-D3(BJ)": 3.77, "r²SCAN-D4": 3.9, "B2GP-PLYP-D3(BJ)": 3.8, "CCSD(T)": 3.71}], "agreement": {"margin": 0.05, "all methods": {"on_each_member's_sign": {"agree": 3, "disagree": 0}, "on_each_pair's_order": {"agree": 2, "disagree": 0, "too_close_to_tell": 1}}, "PBE0-D3(BJ) against ωB97M-V": {"on_each_member's_sign": {"agree": 3, "disagree": 0}, "on_each_pair's_order": {"agree": 2, "disagree": 0, "too_close_to_tell": 1}, "mean_difference": 0.0633, "mean_absolute_difference_as_percent_of_the_mean_size": 1.8, "mean_absolute_difference_in_changes_between_members_as_percent_of_their_mean_size": 40.7}, "r²SCAN-D4 against ωB97M-V": {"on_each_member's_sign": {"agree": 3, "disagree": 0}, "on_each_pair's_order": {"agree": 2, "disagree": 0, "too_close_to_tell": 1}, "mean_difference": 0.163, "mean_absolute_difference_as_percent_of_the_mean_size": 4.6, "mean_absolute_difference_in_changes_between_members_as_percent_of_their_mean_size": 48.1}, "B2GP-PLYP-D3(BJ) against ωB97M-V": {"on_each_member's_sign": {"agree": 3, "disagree": 0}, "on_each_pair's_order": {"agree": 3, "disagree": 0}, "mean_difference": 0.03, "mean_absolute_difference_as_percent_of_the_mean_size": 1.2, "mean_absolute_difference_in_changes_between_members_as_percent_of_their_mean_size": 44.4}, "CCSD(T) against ωB97M-V": {"on_each_member's_sign": {"agree": 3, "disagree": 0}, "on_each_pair's_order": {"agree": 3, "disagree": 0}, "mean_difference": 0.03, "mean_absolute_difference_as_percent_of_the_mean_size": 0.8, "mean_absolute_difference_in_changes_between_members_as_percent_of_their_mean_size": 18.5}}}, {"quantity": "the threshold at 0 K of dissociative ionisation, in eV", "methods_and_checks": ["A threshold is the least energy that an electron has to bring for the parts at rest, with no barrier or resonance calculated, and a negative one means that the step gives out energy. Single points in PySCF, in a triple-zeta basis with diffuse functions (quadruple zeta for CCSD(T)), on ωB97X-D3(BJ) structures, with a shared spin–orbit shift and, unless the value is vertical, zero-point energy. A member may never have been made. Each ion has the lowest form that any start reached. Other isomers weren't searched for, and may lie lower. The check that follows covers only the members that are marked as within it. On 16 measured thresholds of dissociative ionisation (of halomethanes, three hydrides and three carbonyls), ωB97M-V is off by a mean of 0.25 eV (2.1%), which passes the limit of 3% that was set beforehand, as do its trends."], "members": [{"member": "e⁻ + HfF → Hf⁺ + F + 2 e⁻", "note": "The spin–orbit shift, which is only rough for a transition metal's ions, is 0.19 eV for this value. In ωB97M-V, Hf⁺ is a mixture of spins (⟨S²⟩ is 0.91, against 0.75 for a pure doublet), and no energy is corrected for that. Its own record has more doubts.", "ωB97M-V": 13.32, "PBE0-D3(BJ)": 13.32, "r²SCAN-D4": 13.45, "B2GP-PLYP-D3(BJ)": 13.37, "CCSD(T)": 13.37}, {"member": "e⁻ + HfHF → HfH⁺ + F + 2 e⁻", "note": "In ωB97M-V, HfHF is a mixture of spins (⟨S²⟩ is 0.15, against 0.00 for a pure singlet), and no energy is corrected for that. In ωB97M-V, HfH⁺ is a mixture of spins (⟨S²⟩ is 0.50, against 0.00 for a pure singlet), and no energy is corrected for that.", "ωB97M-V": 13.53, "PBE0-D3(BJ)": 13.49, "r²SCAN-D4": 13.69, "B2GP-PLYP-D3(BJ)": 13.52, "CCSD(T)": 13.63}, {"member": "e⁻ + HfH2F → HfH2⁺ + F + 2 e⁻", "note": "HfH2F keeps 1 imaginary mode, of up to 115i cm⁻¹, which pushing the atoms that way didn't remove.", "ωB97M-V": 14.1, "PBE0-D3(BJ)": 14.02, "r²SCAN-D4": 14.26, "B2GP-PLYP-D3(BJ)": 14.11, "CCSD(T)": 14.13}], "agreement": {"margin": 0.05, "all methods": {"on_each_member's_sign": {"agree": 3, "disagree": 0}, "on_each_pair's_order": {"agree": 3, "disagree": 0}}, "PBE0-D3(BJ) against ωB97M-V": {"on_each_member's_sign": {"agree": 3, "disagree": 0}, "on_each_pair's_order": {"agree": 3, "disagree": 0}, "mean_difference": -0.04, "mean_absolute_difference_as_percent_of_the_mean_size": 0.3, "mean_absolute_difference_in_changes_between_members_as_percent_of_their_mean_size": 10.3}, "r²SCAN-D4 against ωB97M-V": {"on_each_member's_sign": {"agree": 3, "disagree": 0}, "on_each_pair's_order": {"agree": 3, "disagree": 0}, "mean_difference": 0.15, "mean_absolute_difference_as_percent_of_the_mean_size": 1.1, "mean_absolute_difference_in_changes_between_members_as_percent_of_their_mean_size": 3.8}, "B2GP-PLYP-D3(BJ) against ωB97M-V": {"on_each_member's_sign": {"agree": 3, "disagree": 0}, "on_each_pair's_order": {"agree": 3, "disagree": 0}, "mean_difference": 0.0167, "mean_absolute_difference_as_percent_of_the_mean_size": 0.2, "mean_absolute_difference_in_changes_between_members_as_percent_of_their_mean_size": 7.7}, "CCSD(T) against ωB97M-V": {"on_each_member's_sign": {"agree": 3, "disagree": 0}, "on_each_pair's_order": {"agree": 3, "disagree": 0}, "mean_difference": 0.06, "mean_absolute_difference_as_percent_of_the_mean_size": 0.4, "mean_absolute_difference_in_changes_between_members_as_percent_of_their_mean_size": 9.0}}}, {"quantity": "the threshold at 0 K of dissociative attachment, with the electron on what remains, in eV", "methods_and_checks": ["A threshold is the least energy that an electron has to bring for the parts at rest, with no barrier or resonance calculated, and a negative one means that the step gives out energy. Single points in PySCF, in a triple-zeta basis with diffuse functions (quadruple zeta for CCSD(T)), on ωB97X-D3(BJ) structures, with a shared spin–orbit shift and, unless the value is vertical, zero-point energy. A member may never have been made. Each ion has the lowest form that any start reached. Other isomers weren't searched for, and may lie lower. Thresholds of attachment aren't checked against measurements."], "members": [{"member": "e⁻ + HfHF → HfH⁻ + F", "note": "In ωB97M-V, HfHF is a mixture of spins (⟨S²⟩ is 0.15, against 0.00 for a pure singlet), and no energy is corrected for that.", "ωB97M-V": 6.54, "PBE0-D3(BJ)": 6.29, "r²SCAN-D4": 6.4, "B2GP-PLYP-D3(BJ)": 6.53, "CCSD(T)": 6.46}, {"member": "e⁻ + HfH2F → HfH2⁻ + F", "note": "HfH2F keeps 1 imaginary mode, of up to 115i cm⁻¹, which pushing the atoms that way didn't remove. In the reference determinant of B2GP-PLYP-D3(BJ), HfH2⁻ is a mixture of spins (⟨S²⟩ is 1.10, against 0.75 for a pure doublet), which makes B2GP-PLYP-D3(BJ) less sure.", "ωB97M-V": 6.49, "PBE0-D3(BJ)": 6.41, "r²SCAN-D4": 6.56, "B2GP-PLYP-D3(BJ)": 6.64, "CCSD(T)": 6.38}], "agreement": {"margin": 0.05, "all methods": {"on_each_member's_sign": {"agree": 2, "disagree": 0}, "on_each_pair's_order": {"agree": 0, "disagree": 1}}, "PBE0-D3(BJ) against ωB97M-V": {"on_each_member's_sign": {"agree": 2, "disagree": 0}, "on_each_pair's_order": {"agree": 0, "disagree": 0, "too_close_to_tell": 1}, "mean_difference": -0.165, "mean_absolute_difference_as_percent_of_the_mean_size": 2.5, "mean_absolute_difference_in_changes_between_members_as_percent_of_their_mean_size": null}, "r²SCAN-D4 against ωB97M-V": {"on_each_member's_sign": {"agree": 2, "disagree": 0}, "on_each_pair's_order": {"agree": 0, "disagree": 0, "too_close_to_tell": 1}, "mean_difference": -0.035, "mean_absolute_difference_as_percent_of_the_mean_size": 1.6, "mean_absolute_difference_in_changes_between_members_as_percent_of_their_mean_size": null}, "B2GP-PLYP-D3(BJ) against ωB97M-V": {"on_each_member's_sign": {"agree": 2, "disagree": 0}, "on_each_pair's_order": {"agree": 0, "disagree": 0, "too_close_to_tell": 1}, "mean_difference": 0.07, "mean_absolute_difference_as_percent_of_the_mean_size": 1.2, "mean_absolute_difference_in_changes_between_members_as_percent_of_their_mean_size": null}, "CCSD(T) against ωB97M-V": {"on_each_member's_sign": {"agree": 2, "disagree": 0}, "on_each_pair's_order": {"agree": 0, "disagree": 0, "too_close_to_tell": 1}, "mean_difference": -0.095, "mean_absolute_difference_as_percent_of_the_mean_size": 1.5, "mean_absolute_difference_in_changes_between_members_as_percent_of_their_mean_size": null}}}]}